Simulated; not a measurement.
{"formula": "ZrHI3", "space_group": "Ima2", "property": "orbital make-up of the electronic states", "method": {"name": "r²SCAN+rVV10, with Löwdin's projections of the states", "program": "our DFT code", "known_error": "In our tests on 61 crystals, our DFT code and VASP agreed within 0.05 eV on a centre and 1 point on a share nine times in ten, but another choice of orbitals often changes a share by 10 to 60% of itself, and typically moves a centre by 0.1 eV, or by 0.3 for an early metal's d and 0.7 for a metal's p."}, "notes": ["Our DFT code projects the states on free atoms' orbitals, made orthogonal by Löwdin's method, and our own script averages over energy, so counts and shares are approximate.", "A shell's centre is the mean energy of the middle 80% of its filled states, over all its element's atoms, and its marks are the means around their 10% and 90% points. Its count includes its share of the bonds, so a formally empty shell has one too.", "Energies are from the valence-band top, and states are counted down to −12 eV, or −17 for Zr 4d and I 5p. A shell may have gaps between its marks, so its centre is a mean and needn't be a level. Weight in a distant band can pull a mark far out, and the centre too.", "The shares of the highest filled and the lowest empty state are means over any states that are degenerate with them. Those within 0.3 eV can differ, since a flatter band nearby can outweigh that state.", "The rest of the states lies in shells that aren't named, such as most elements' outer s, or in no orbital, as between the atoms. Most metals' empty p shells aren't projected on, so their neighbours' counts and shares take in part of that weight.", "These states are calculated without spin–orbit coupling, which would split I 5p.", "The remaining notes are on the crystal's structure and ground state.", "The gap of a halide in r²SCAN+rVV10 is typically 25 to 35% too narrow, by our tests.", "With spin–orbit coupling a gap in r²SCAN+rVV10 is usually too narrow, so it needn't be nearer the real one than the gap without."], "structure": {"cell": {"a": 14.013, "b": 9.38, "c": 6.392}, "sites": [["Zr", "4b", 0.25, 0.1746, 0], ["H", "4b", 0.25, 0.167, 0.3008], ["I", "4b", 0.25, 0.6099, 0.5975], ["I", "8c", 0.1081, 0.1295, 0.6669]], "relaxed_in": "r²SCAN+rVV10", "starting_structure": "a calculated one from the Alexandria database"}, "values": {"filled_shells": {"Zr 4d": {"electrons_per_atom": 2.8, "centre_eV": null, "lower_mark_eV": null, "upper_mark_eV": -0.9}, "H 1s": {"electrons_per_atom": 1.1, "centre_eV": -3.52, "lower_mark_eV": -4.8, "upper_mark_eV": -0.8}, "I 5p": {"electrons_per_atom": 5.2, "centre_eV": -1.63, "lower_mark_eV": -3.0, "upper_mark_eV": -0.5}}, "shares_within_0.3_eV_of_the_valence_band_top_percent": {"I 5p": 89, "Zr 4d": 7, "H 1s": 3, "the rest": 1}, "shares_within_0.3_eV_of_the_conduction_band_bottom_percent": {"Zr 4d": 75, "I 5p": 19, "H 1s": 1, "the rest": 5}, "shares_of_the_highest_filled_state_percent": {"I 5p": 91, "Zr 4d": 5, "H 1s": 3, "the rest": 1}, "shares_of_the_lowest_empty_state_percent": {"Zr 4d": 73, "I 5p": 16, "H 1s": 3, "the rest": 8}}, "ground_state": {"method": "r²SCAN+rVV10", "program": "our DFT code", "energy_above_hull_meV_per_atom": 52, "magnetic_order": "none"}, "notes_on_the_results": {"notes": ["Part of Zr 4d lies far down, among the s bands, which pull its lower mark down to −6.8 eV, and can pull its centre too, which comes out at −2.46 eV, so neither is given as a value."]}, "run_times": {"this_property": ["Our DFT code, r²SCAN+rVV10 single point with density of states (10 atoms, 5×5×5 k-mesh, 11×11×11 k-mesh for the density of states): 1.8 min on 16 vCPUs (AMD EPYC)."]}}